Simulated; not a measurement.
{"formula": "PdPuI6", "space_group": "C2/m", "property": "refractive index and optical absorption", "method": {"name": "r²SCAN+rVV10 by independent particles, moved to HSE06's gap, without excitons, local fields, phonons or spin–orbit coupling", "program": "dft", "known_error": "We have no test on magnets, and in our tests on 54 other crystals with direct gaps over 1.2 eV, it missed the refractive index measured below the gap by 3% on average."}, "notes": ["In a magnet one shift for all transitions is crude, and those within an ion's own shell, which colour many such crystals, are missing. Local fields would lower the index and the absorption most for light polarised perpendicular to its layers. In our tests on four layered semiconductors, that index less the one within the layers was 0.2 to 0.6 too high, so a large birefringence may be half the real one, and a small one many times too small or of the wrong sign. With Pu, spin–orbit coupling could lower the edge by anything from almost nothing to about 1.2 eV, and no value from this spectrum is corrected for that. If p, d or f levels of Pu and I form a band edge, spin–orbit coupling mixes them, which can brighten a weak or forbidden transition, though not one that parity forbids, and can shrink the spread between polarisations. r²SCAN+rVV10 misplaces the f levels of Pu, so the transitions from or to them are unreliable.", "Spin–orbit coupling, which is left out, splits a partly filled f shell, and may change the gap and this spectrum markedly.", "The onsets share the error of HSE06's gap. We have no test on such magnets, and in our tests on four magnetic dioxides of actinides HSE06 missed the measured gap by 0.3 eV on average.", "The remaining notes are on the crystal's structure and ground state.", "A partly filled 5f shell has several states in r²SCAN, and a calculation can end in one that is up to 0.1 eV per atom above the lowest, with another gap and another ranking of the magnetic orders.", "r²SCAN puts the filled 5f levels of plutonium too high and the empty ones too low, so the real gap may be much wider than r²SCAN's, as it was by 1.5 to 2 eV in our tests of three dioxides.", "r²SCAN+rVV10 can choose the wrong magnetic order, or give one to a crystal that really has none."], "caution": "The crystal's structure or ground state is in some doubt; see the notes after the results.", "values": {"refractive_index_at_long_wavelengths": 3.05, "electronic_permittivity": 9.33, "refractive_index_at_589_nm": 2.5, "refractive_index_at_589_nm_by_polarisation": {"at 32° from c": 1.18, "along b": 3.05, "at 55° from a": 2.89}, "birefringence_at_long_wavelengths": 0.944, "birefringence_at_589_nm": 1.871, "abbe_number": null, "onset_of_direct_absorption_at_1_per_μm_eV": 0.85, "onset_above_band_gap_eV": 0.06, "onset_of_direct_absorption_at_10_per_μm_eV": 0.98, "direct_absorption_at_589_nm_per_μm": 21, "efficiency_of_an_ideal_solar_cell_0.5_μm_thick_by_direct_absorption_percent": 24.2}, "structure": {"cell": {"a": 7.485, "b": 11.98, "c": 7.524, "beta": 112.67}, "sites": [["Pd", "2a", 0, 0, 0], ["Pu", "2d", 0, 0.5, 0.5], ["I", "4i", 0.2712, 0, 0.7394], ["I", "8j", 0.2104, 0.1624, 0.2243]], "relaxed_in": "r²SCAN+rVV10", "starting_structure": "a guess, made by putting other elements into a known structure and scaling its cell"}, "ground_state": {"method": "r²SCAN+rVV10", "program": "dft", "energy_above_hull_meV_per_atom": 64, "magnetic_order": "antiferromagnetic"}, "notes_on_the_results": {"notes": ["Every transition is moved up by 0.29 eV, which makes the least direct gap 0.85 eV, as in HSE06. The band gap in HSE06 is 0.79 eV, and without phonons nothing is absorbed between the two.", "The transition across r²SCAN+rVV10's least direct gap is forbidden or nearly so: its Kane energy 2|p|²/m is under 0.01 eV. The first transition at that point whose mean Kane energy is 1 eV or more lies 2.12 eV higher.", "Some polarisation reaches 1 per μm at 0.85 eV, and at 1.09 eV all of them do, a spread of 0.24 eV. The first polarisation lies at 28° from c and the last along b, 90° apart.", "Up to 8 eV, the mean ε₂, smoothed by 0.1 eV, has peaks of 10 at 1.1 eV, 4.6 at 2.1 eV, 4.0 at 3.1 eV and 4.9 at 4.3 eV.", "Light of 589 nm lies above the direct gap, so the index there is the real part of a complex one, which we haven't tested and which can change fast with the wavelength. The mean index doesn't rise from 656 nm to 486, where it is 2.58 and 2.28, so it has no Abbe number.", "Sunlight (AM1.5G) offers 55.3 mA/cm² above the band gap of 0.79 eV, of which a film 500 nm thick on a mirror, with no reflection at its front, absorbs 52.3 by direct transitions. With only the radiative loss of a perfect absorber with that gap, a film's efficiency would be 24.2%.", "The remaining notes are on the crystal's structure and ground state.", "The crystal's relaxation moved far from the starting structure.", "Started from a learned potential's guess instead, DFT relaxes the crystal into another form, with space group C2/m and 39.11 Å³ per atom, which is 5 meV per atom lower.", "The ground state's moments on plutonium are the spins alone, without the orbital moments that spin–orbit coupling brings. The real moments on plutonium, and their order, may be quite different, or they may vanish.", "The ground state's band edges weren't searched for again with spin–orbit coupling, so its gap with that may be too wide."]}, "run_times": {"this_property": ["HSE06 single point with band energies (16 atoms, 12 k-points, bands at 7 k-points, spin-polarised): 15 min on 16 vCPUs (AMD EPYC).", "HSE06 single point with band energies (16 atoms, 12 k-points, bands at 7 k-points, spin-polarised): 12 min on 32 vCPUs (Intel Xeon).", "PBEsol+U single point, 2 runs (16 atoms, 4 k-points, spin-polarised): 64 s to 3.4 min each on 4 vCPUs (Intel Xeon).", "PBEsol+U search for the lowest filling of the orbitals (16 atoms, 4 k-points, spin-polarised, light settings): 10 min on 4 vCPUs (Intel Xeon).", "r²SCAN+rVV10 single point with independent-particle optics, 2 runs (16 atoms, 100 k-points, spin-polarised): 62 s (1 k-point for the optics, 62 empty bands) and 2.1 h (138 empty bands, k·p interpolation between the k-points) on 16 vCPUs.", "Together these used 45 vCPU-hours."]}}